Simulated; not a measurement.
{"formula": "Cu2Sn", "space_group": "P4/nmm", "property": "Mössbauer parameters", "of": {"nucleus": "119Sn"}, "method": {"name": "r²SCAN", "program": "dft", "known_error": "In our tests its isomer shifts missed 27 measured ones by 0.12 mm/s on average, and its splittings were typically a quarter off, and too large for tin(II)."}, "notes": ["The parameters are for atoms at rest. Velocities are for the γ ray of 23.87 keV. The splitting has the sign of eQVzz, for the excited level's tabulated quadrupole moment Q of −132 mb (Stone, IAEA, INDC(NDS)-0833, 2021).", "The isomer shift is against CaSnO₃ or SnO₂, from the density at the nucleus by a straight line that is fitted to the measured shifts of 27 sites. How well it ranks similar crystals hasn't been tested.", "Spin–orbit coupling is left out, which can move the gradients at and beside Sn. In our tests it moved some heavy elements' by next to nothing, and Bi's in Bi₂Se₃ by over half.", "The remaining notes are on the crystal's structure and ground state.", "r²SCAN puts grey tin, the reference for Sn, about 0.1 eV per atom too far below white tin, the metal (against the real difference in Mehl et al., arXiv:2010.07168). So a metal's formation energy can be about 0.1 eV too high for each Sn atom, as our fit to measured intermetallics also finds, with a wide scatter. That changes its energy above the hull only where elemental Sn is a competing phase."], "structure": {"origin_choice": 2, "cell": {"a": 3.9, "c": 6.191}, "sites": [["Cu", "2a", 0.75, 0.25, 0], ["Cu", "2c", 0.25, 0.25, 0.2618], ["Sn", "2c", 0.25, 0.25, 0.6889]], "relaxed_in": "r²SCAN", "starting_structure": "a calculated one from the Alexandria database"}, "values": {"sites": {"Sn": {"isomer_shift_mm_per_s": 1.99, "quadrupole_splitting_mm_per_s": 0.43, "Vzz_1e21_V_per_m2": -5.15, "asymmetry": 0, "Vzz_axis": "along c (towards a neighbouring Cu)"}}}, "ground_state": {"method": "r²SCAN", "program": "dft", "energy_above_hull_meV_per_atom": 39, "magnetic_order": "none"}, "notes_on_the_results": {"notes": ["By Löwdin's projections, Sn's valence shell holds 1.62 s and 3.04 p electrons, of which the p orbital along the axis of Vzz holds 1.07 electrons, and the two across it 0.98 each on average. These counts move charge from anions to cations, so they compare only between sites with like neighbours, and to about 0.03 electron. In our tests an imbalance of under 0.2 electron followed the gradient poorly. In a few test crystals an s electron was worth about +3.6 mm/s of shift, and a p electron −0.4."]}, "run_times": {"this_property": ["r²SCAN single point with electric field gradients (6 atoms, 4,050 k-points): 11 s on 16 vCPUs (AMD EPYC).", "r²SCAN single point with electric field gradients (6 atoms, 2,016 k-points): 25 s on 4 vCPUs (AMD EPYC).", "r²SCAN single point (6 atoms, 968 k-points): 15 s on 4 vCPUs (AMD EPYC).", "Together these used 5.6 vCPU-minutes."]}}